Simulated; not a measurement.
{"formula": "Ag6PdF8", "space_group": "P-31m", "property": "magnetic ground state among collinear orders", "method": {"name": "r²SCAN", "program": "dft", "known_error": "On insulators without a U in our tests, it told rightly whether a magnet has a net moment or is an antiferromagnet in 124 of 135, missed measured ordered moments by 0.4 μB on average, and gave an order to 9 of 22 that really have none. Its competing phases and elements may have used any of our builds. Put on one zero, their energies agreed within 0.13 meV per atom in nine of ten, but about one magnetic run in fifty ended in another state."}, "notes": ["The moments are spins alone, and a site's is that within a sphere whose radius is about 0.4 of its atom's shortest bond.", "A label such as F2 counts that element's sites, in the structure's order."], "caution": "Some of these results are doubtful; see the notes after them.", "values": {"magnetic_order": "antiferromagnetic", "kind_of_order_is_decided_in_this_method": true, "net_moment_μB_per_formula_unit": 0.0, "site_moments_μB": {"Pd": [1.36, -1.36], "F2": [0.07, -0.07]}, "list_of_orders": [{"order": "the ground state's order (spins opposed in all of the Pd–Pd pairs at 4.92 Å and none at 7.15 Å)", "energy_meV_per_magnetic_atom": -2.2}, {"order": "spins opposed in all of the Pd–Pd pairs at 4.92 Å and 2/3 at 7.15 Å", "energy_meV_per_magnetic_atom": -1.0}, {"order": "spins opposed in none of the Pd–Pd pairs at 4.92 Å and 2/3 at 7.15 Å", "energy_meV_per_magnetic_atom": -0.5}, {"order": "parallel spins", "energy_meV_per_magnetic_atom": 0}]}, "structure": {"cell": {"a": 7.155, "c": 4.918}, "sites": [["Ag", "6k", 0.3949, 0, 0.2622], ["Pd", "1a", 0, 0, 0], ["F", "2d", "1/3", "2/3", 0.5], ["F", "6k", 0.2629, 0, 0.7752]], "relaxed_in": "r²SCAN", "starting_structure": "a calculated one from the Alexandria database"}, "ground_state": {"method": "r²SCAN", "program": "dft", "energy_above_hull_meV_per_atom": 52}, "notes_on_the_results": {"notes": ["By their coarse meshes of k-points, the list's energies can be several meV off.", "The crystal's relaxation began in space group P-3 with 15 atoms in the primitive cell, and ended within 0.03 Å of the higher symmetry of space group P-31m.", "Spins are opposed in all of the Pd–Pd pairs at 4.92 Å. The spins form alternating (001) layers, 4.9 Å apart.", "This is the lowest state found from five collinear starts. The list's distances and energies, per Pd, are from rougher runs with fewer k-points, on the structure relaxed from parallel spins. With the two compared states relaxed and with the full k-points, this state lies 2.2 meV per Pd below parallel spins. The list leaves out the state without moments, which lies at +1013.", "Without a U, the gap in r²SCAN of a compound with moments on an open d shell can be several times too narrow."]}}